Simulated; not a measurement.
{"formula": "Ti19O30", "space_group": "P1", "property": "effective masses", "method": {"name": "r²SCAN+U without spin–orbit coupling or phonons, as the bare bands' conductivity masses, averaged over each edge's carriers at 300 K", "program": "The DFT code and BoltzTraP2 26.3.1"}, "notes": ["A carrier's mass is the harmonic mean over directions.", "The distance to the next band is the least at one k-point, among the states within 0.1 eV of the edge.", "The moments are held in their order, which a real crystal may have lost at 300 K. Another order, even of nearly the same energy, can halve or double a heavy mass.", "Values are capped at 50 mₑ. A heavier mass is only rough, and the interpolation's noise can make it far too light.", "The calculated cell is nearly 10 copies of a smaller one. That folds the bands, so the next band can be the same one, brought from another wavevector.", "These masses can depend strongly on the U, and with the same U two codes differed by a quarter in one of our tests. Real carriers in such a crystal may hop as small polarons, which are left out.", "The remaining notes are on the crystal's structure and ground state.", "r²SCAN+U can choose the wrong magnetic order, or give one to a crystal that really has none.", "A U can give moments to a compound with one d electron that really has none, as it does the metal SrVO₃, and VO₂, whose ions really pair."], "caution": "Some of these results are doubtful; see the notes after them.", "structure": {"cell": {"a": 5.141, "b": 5.526, "c": 21.278, "alpha": 94.79, "beta": 90.14, "gamma": 117.64}, "sites": [["Ti", "1a", 0, 0, 0], ["Ti", "1a", 0.0217, 0.0547, 0.8673], ["Ti", "1a", 0.0966, 0.1979, 0.3026], ["Ti", "1a", 0.1179, 0.2367, 0.1593], ["Ti", "1a", 0.2021, 0.4253, 0.6045], ["Ti", "1a", 0.2187, 0.4476, 0.4633], ["Ti", "1a", 0.3217, 0.6347, 0.7732], ["Ti", "1a", 0.4002, 0.8054, 0.2008], ["Ti", "1a", 0.41, 0.8227, 0.0562], ["Ti", "1a", 0.5042, 1.0144, 0.5029], ["Ti", "1a", 0.512, 0.0391, 0.3624], ["Ti", "1a", 0.6092, 0.197, 0.8027], ["Ti", "1a", 0.6229, 0.2565, 0.6643], ["Ti", "1a", 0.7016, 0.3976, 0.1011], ["Ti", "1a", 0.7189, 0.4468, 0.9551], ["Ti", "1a", 0.792, 0.6074, 0.4001], ["Ti", "1a", 0.8069, 0.6331, 0.2604], ["Ti", "1a", 0.9061, 0.82, 0.7059], ["Ti", "1a", 0.9159, 0.8549, 0.5658], ["O", "1a", -0.0234, 0.6485, 0.0394], ["O", "1a", -0.0041, 0.7689, 0.9226], ["O", "1a", 0.0459, 0.3706, 0.8157], ["O", "1a", 0.0716, 0.5394, 0.6884], ["O", "1a", 0.1663, 0.9156, 0.7846], ["O", "1a", 0.1853, 0.6706, 0.5468], ["O", "1a", 0.1983, 0.0929, 0.6464], ["O", "1a", 0.2409, 0.7915, 0.4194], ["O", "1a", 0.2471, 0.182, 0.522], ["O", "1a", 0.2566, 0.9048, 0.2793], ["O", "1a", 0.3479, 0.3205, 0.3809], ["O", "1a", 0.3778, 0.0505, 0.1382], ["O", "1a", 0.3891, 0.4621, 0.2434], ["O", "1a", 0.4266, 0.1796, 0.0182], ["O", "1a", 0.4328, 0.5781, 0.1226], ["O", "1a", 0.4686, 0.2808, 0.8826], ["O", "1a", 0.5651, 0.7021, 0.9895], ["O", "1a", 0.5681, 0.4692, 0.7456], ["O", "1a", 0.6168, 0.8629, 0.836], ["O", "1a", 0.6538, 0.6021, 0.6213], ["O", "1a", 0.6458, 0.9863, 0.7197], ["O", "1a", 0.6591, 0.7317, 0.4827], ["O", "1a", 0.7633, 0.1401, 0.5842], ["O", "1a", 0.776, 0.8564, 0.3438], ["O", "1a", 0.7956, 0.2828, 0.4438], ["O", "1a", 0.848, 0.9959, 0.2191], ["O", "1a", 0.8283, 0.3671, 0.319], ["O", "1a", 0.8693, 0.112, 0.0776], ["O", "1a", 0.9292, 0.2292, 0.9483], ["O", "1a", 0.9446, 0.5194, 0.1788]], "relaxed_in": "r²SCAN+U (U = 1.4 eV on Ti)", "starting_structure": "a calculated one from the Materials Project"}, "values": {"electron_mass_mₑ": 36, "electron_masses_by_direction_mₑ": {"at 11° from the normal to the bc plane": 20, "at 11° from b": 30, "normal to the ab plane": "over 50"}, "electron_density_of_states_mass_mₑ": 12, "effective_density_of_conduction_states_at_300_K_per_cm3": 1.1e+21, "distance_to_the_next_conduction_band_of_its_spin_eV": 0.0, "hole_mass_mₑ": 18, "hole_masses_by_direction_mₑ": {"along a": 6.5, "at 6° from the normal to the ac plane": "over 50", "normal to the ab plane": "over 50"}, "hole_density_of_states_mass_mₑ": 7.3, "effective_density_of_valence_states_at_300_K_per_cm3": 5e+20, "distance_to_the_next_valence_band_of_its_spin_eV": 0.04}, "ground_state": {"method": "r²SCAN+U", "program": "dft", "energy_above_hull_meV_per_atom": 27, "magnetic_order": "antiferromagnetic", "kind_of_order_is_decided_in_this_method": false}, "notes_on_the_results": {"notes": ["Electrons: 20.1 mₑ at 11° from the normal to the bc plane, 30.0 at 11° from b and 920 normal to the ab plane, with a harmonic mean of 35.7. Their density-of-states mass, with all bands and valleys, is 12.5 mₑ. At the edge's own wavevector, the next band of its spin lies 0.09 eV higher. Among the states within 0.1 eV of the edge, that vertical distance falls to zero.", "Holes: 6.45 mₑ along a, 84 at 6° from the normal to the ac plane and over 31000 normal to the ab plane, with a harmonic mean of 18.0. Their density-of-states mass, with all bands and valleys, is 7.34 mₑ. At the edge's own wavevector, the next band of its spin lies 0.07 eV lower. Among the states within 0.1 eV of the edge, that vertical distance falls to about 0.04 eV.", "The gap of these bands, 0.77 eV, is well under HSE06's, 1.38, but HSE06 can overstate the gaps of such compounds, so either may be the nearer.", "The remaining notes are on the crystal's structure and ground state.", "The magnetic order is undecided, since the lowest states are too close to rank with confidence.", "Against the structure on which the magnetic orders were first compared, the lowest one's relaxation shifts atoms by up to 0.08 Å."], "on_the_method": {"known_error": "We have no test on magnets or on bands as narrow as its electrons' and holes', whose masses depend strongly on the functional and the U, and whose real carriers often hop as small polarons."}}, "run_times": {"this_property": ["r²SCAN+U single point with band energies, 7 runs (98 atoms, 64 k-points, spin-polarised): from 9.8 min (bands at 1 k-point) to 26 min (bands at 160 k-points) on 16 vCPUs (AMD EPYC), summing to 2.4 h.", "BoltzTraP2, band interpolation and Boltzmann transport (98 atoms, 54 bands, 140 irreducible k-points): 5 s on 4 vCPUs (AMD EPYC).", "Together these used 38 vCPU-hours."]}}